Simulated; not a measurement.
{"formula": "Sc11Nb3O24", "space_group": "P1", "property": "orbital make-up of the electronic states", "method": {"name": "r²SCAN, with Löwdin's projections of the states", "program": "our DFT code", "known_error": "In our tests on 61 crystals, our DFT code and VASP agreed within 0.05 eV on a centre and 1 point on a share nine times in ten, but another choice of orbitals often changes a share by 10 to 60% of itself, and typically moves a centre by 0.1 eV, or by 0.3 for an early metal's d and 0.7 for a metal's p."}, "notes": ["Our DFT code projects the states on free atoms' orbitals, made orthogonal by Löwdin's method, and our own script averages over energy, so counts and shares are approximate.", "A shell's centre is the mean energy of the middle 80% of its filled states, over all its element's atoms, and its marks are the means around their 10% and 90% points. Its count includes its share of the bonds, so a formally empty shell has one too.", "What a shell has below the lowest energy that is counted, as in the 2s bands of N, O and F, is left out, so its count can be short.", "Energies are from the valence-band top, and states are counted down to −12 eV. A shell may have gaps between its marks, so its centre is a mean and needn't be a level. Weight in a distant band can pull a mark far out, and the centre too.", "The shares of the highest filled and the lowest empty state are means over any states that are degenerate with them. Those within 0.3 eV can differ, since a flatter band nearby can outweigh that state.", "The rest of the states lies in shells that aren't named, such as most elements' outer s, or in no orbital, as between the atoms. Most metals' empty p shells aren't projected on, so their neighbours' counts and shares take in part of that weight.", "The d shell of Sc is wide enough to take in part of the neighbours' states, so its weight in the filled states can be too high.", "The remaining notes are on the crystal's structure and ground state.", "In a wide-gap oxide of Ti, V, Nb, Ta, Mo or W, the gap in r²SCAN is typically 0 to 15% below the measured edge of absorption, by our tests."], "values": {"filled_shells": {"Sc 3d": {"electrons_per_atom": 1.2, "centre_eV": -2.44, "lower_mark_eV": -4.0, "upper_mark_eV": -0.8}, "Nb 4d": {"electrons_per_atom": 2.5, "centre_eV": -3.74, "lower_mark_eV": -4.6, "upper_mark_eV": -1.8}, "O 2p": {"electrons_per_atom": 4.9, "centre_eV": -2.02, "lower_mark_eV": -4.0, "upper_mark_eV": -0.4}}, "shares_within_0.3_eV_of_the_valence_band_top_percent": {"O 2p": 95, "Sc 3d": 3, "Nb 4d": 1, "the rest": 2}, "shares_within_0.3_eV_of_the_conduction_band_bottom_percent": {"Nb 4d": 68, "O 2p": 17, "Sc 3d": 10, "the rest": 4}, "shares_of_the_highest_filled_state_percent": {"O 2p": 97, "Sc 3d": 2, "the rest": 2}, "shares_of_the_lowest_empty_state_percent": {"Nb 4d": 70, "O 2p": 16, "Sc 3d": 11, "the rest": 4}}, "structure": {"cell": {"a": 7.866, "b": 7.887, "c": 7.921, "alpha": 71.33, "beta": 72.25, "gamma": 72.31}, "sites": [["Sc", "1a", 0, 0, 0], ["Sc", "1a", 0.02, 0.7955, 0.6767], ["Sc", "1a", 0.1776, 0.3567, 0.8835], ["Sc", "1a", 0.2123, 0.1602, 0.5556], ["Sc", "1a", 0.3159, 0.971, 0.2177], ["Sc", "1a", 0.4994, 0.4954, 0.4864], ["Sc", "1a", 0.5347, 0.2833, 0.176], ["Sc", "1a", 0.6789, 0.8613, 0.3817], ["Sc", "1a", 0.7099, 0.6495, 0.0634], ["Sc", "1a", 0.8231, 0.4649, 0.7112], ["Sc", "1a", 0.8914, 0.1789, 0.3511], ["Nb", "1a", 0.0995, 0.5815, 0.2858], ["Nb", "1a", 0.3928, 0.6759, 0.8419], ["Nb", "1a", 0.6062, 0.0791, 0.7762], ["O", "1a", 0.0194, 0.2416, 0.7842], ["O", "1a", 0.0208, 0.3498, 0.4033], ["O", "1a", 0.0982, 0.1642, 0.1095], ["O", "1a", 0.1123, 0.9897, 0.4583], ["O", "1a", 0.1904, 0.8041, 0.1544], ["O", "1a", 0.2032, 0.8935, 0.7818], ["O", "1a", 0.2502, 0.5063, 0.0333], ["O", "1a", 0.2794, 0.5882, 0.6887], ["O", "1a", 0.3298, 0.4332, 0.3643], ["O", "1a", 0.3787, 0.2137, 0.6912], ["O", "1a", 0.4371, 0.0641, 0.3713], ["O", "1a", 0.4749, 0.1511, 0.0073], ["O", "1a", 0.52, 0.7443, 0.285], ["O", "1a", 0.5157, 0.8382, 0.8952], ["O", "1a", 0.588, 0.6626, 0.6169], ["O", "1a", 0.6056, 0.4887, 0.9466], ["O", "1a", 0.6918, 0.3027, 0.6441], ["O", "1a", 0.6911, 0.4024, 0.2686], ["O", "1a", 0.742, 0.9841, 0.5552], ["O", "1a", 0.7774, 0.0793, 0.1919], ["O", "1a", 0.8303, 0.9384, 0.8685], ["O", "1a", 0.8809, 0.7072, 0.1903], ["O", "1a", 0.9333, 0.5636, 0.8676], ["O", "1a", 0.9698, 0.6586, 0.5079]], "relaxed_in": "r²SCAN", "starting_structure": "a calculated one from the Materials Project"}, "ground_state": {"method": "r²SCAN", "program": "our DFT code", "energy_above_hull_meV_per_atom": 8, "magnetic_order": "none"}, "run_times": {"this_property": ["Our DFT code, r²SCAN single point with density of states (38 atoms, 4×4×4 k-mesh, 8×8×8 k-mesh for the density of states): 5.7 min on 16 vCPUs (AMD EPYC)."]}}